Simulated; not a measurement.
{"property": "capture of carriers at a defect's level", "host": "silicon", "formula": "Si", "space_group": "Fd-3m", "defect": "Bi on a site of Si next to Bi on a site of Si", "symbol": "Bi_Si–Bi_Si", "level": "(+2/+1)", "series": ["Capture at the levels of Bi_Si–Bi_Si in silicon", "Capture at the (+2/+1) level of Bi_Si in silicon, alone and with a neighbouring defect"], "method": "Every value is calculated by DFT, and not measured, in our plane-wave PAW DFT code. Each is under its method's name: the screened hybrid HSE06; DD-r²SCAN, which is r²SCAN with a share of 1/ε∞ = 0.089 of unscreened exact exchange; the middle-range hybrid HISS; or plain r²SCAN, whose gap is too narrow. The cell has 216 sites, on r²SCAN's lattice, with a shifted 2×2×2 k-mesh and smooth cutoffs centred on 300 eV (HSE06 and HISS) and 330 eV (DD-r²SCAN and r²SCAN). Each charge's start came from a search of many sites, shapes and spins in r²SCAN and HSE06, on an earlier build. HSE06 relaxed those starts. To find two states that a downhill path joins, one charge's structure is then given the other charge and relaxed. Each method relaxed both states at those spins, and followed each along the line through the minima, with closed shells kept unpolarised. Lower electronic states were searched for at both minima's structures, and not at the other points. The points take a looser SCF tolerance than the default, which moved a test's energy by under 0.2 meV. Where the carrier leaves its orbital on the defect, the difference of the two curves is extended as a straight line. Levels have Kumagai and Oba's correction (Phys. Rev. B 89, 195205), and count from that method's own band edges. Cross-sections follow Alkauskas, Yan and Van de Walle (Phys. Rev. B 90, 075202), on each method's anharmonic curves. All take HSE06's electron–phonon coupling with the bands within 26 meV of the edge, uncorrected for the cell's charge, and a point charge's Sommerfeld factor at HSE06's harmonic mean mass. That analysis is by our own code. There is no spin–orbit coupling, dispersion term, vibrational entropy or narrowing of the gap by vibrations.", "lab_check": {"result": "This kind missed most of the marks that were set before it was compared with measurements. Only its levels passed. The figures are HSE06's, mostly for Si, Ge and GaN, and no gate oxide or silicon nitride was checked.", "levels": "Passed in HSE06 and DD-r²SCAN, and missed in the other two. 55 of 57 were found, and missed by 0.13 eV on average (10% of the gap), and by up to 0.67. DD-r²SCAN's missed by 0.13, HISS's by 0.18 and r²SCAN's by 0.28. Differences within a host missed by 0.14 eV, which is 90% of their mean size, though those over 0.2 eV had the right sign in 93% of pairs. The only three in oxides (Ga₂O₃ and ZnO) were all about 0.4 eV too shallow (34 to 71% of their depth). HSE06's gaps of GaN and AlN are 8% too narrow, and the other hybrids' 5 to 16% too wide. Oxides' gaps may be further off.", "relaxation_energies": "Missed. 20 were too large by 0.17 eV on average (53% of the measured mean), as an offset and not a factor, and the other hybrids' were larger still. In GaN about 0.07 eV of that comes from how the measured ones are defined. Changes within a host were good to 28%, and those over 0.1 eV had the right sign in 96% of pairs. Ten phonon energies were 37% too low, largely as they leave out the ions beyond the cell.", "light": "Missed. All 16 energies were too low, by 0.45 eV on average (17%; DD-r²SCAN's missed by 12% and HISS's by 11%) and by up to 1.3 in ZnO, though changes over 0.2 eV within a host all had the right sign. Ten widths in GaN were within 11% on average, but their order was unreliable.", "cross_sections": "Missed badly. 30 of 44 got a value. The 16 that release under three times their relaxation energy were off by a median factor of 10, and by up to 10⁵. The other 14 were off by a median factor of about 6,000, and by up to 10¹⁰ or more, nearly all too low, as were all 7 at attractive centres.", "barriers": "Missed. The cross-sections' own had a value for only 11, which missed by 0.02 eV on average, or as much as their size. Of the 16 classical barriers on the curves, 8 were under 0.1 eV, and the rest were 0.12 to 2.3 eV. So a high barrier or a small cross-section here doesn't show that the real capture is slow."}, "known_error": "A random sample, of 69 levels of 25 defects, was repeated in HSE06 in a cell about twice as large, at one k-point. In gaps over 2 eV the levels moved by 0.3% of the gap on average, the relaxation energies by 1.5% of their mean and the barriers by 5% of theirs. In narrower gaps those were 1.3%, 7% and 27%, the last mostly in a few cases. Cross-sections typically moved under twofold, but at worst by over 10⁵ (in Ge). By the later, fuller set of those repeats, about one in nine distances between the minima, and one in seven Huang–Rhys factors, moved by 10% or more. Searching 26 crossings in all coordinates changed their barriers by about 20% of their mean, and lowered 5 by over 0.1 eV. In a small cell, VASP's HSE06 repeated 172 sums of the two relaxation energies to 0.3% of their mean in the wider gaps, and to 0.5% in the narrower. In one more it ended in another electronic state, and was 55% higher. A barrier that rests on an extended curve is rough. Searching 61 defects again, with three times the random moves, found a lower state at 7 of their 183 stable charges (4%).", "definitions": "Q is the mass-weighted distance along the straight line from the higher charge's minimum (x = 0) to the lower's (x = 1). A charge's relaxation energy is its energy at the other's structure above its own minimum. Its phonon energy is from the cell's curvature along Q about that minimum, and its Huang–Rhys factor counts the phonons in its relaxation. A barrier on the curves is the least classical energy at which the two states meet, with the carrier at its band's edge. Tunnelling or a crossing off the line can make a real activation energy far lower, and a repulsive centre's field adds to it. Marcus's is (released − λ)²/4λ, for the mean relaxation energy λ, where the two are within twofold. A capture is inverted if it releases more than the final charge's relaxation energy. Light's energies are vertical ones, between the level and that band's edge. They're given where they lie in the gap and both charges keep the carrier on the defect, and don't show that it glows. A width is at half height, for a Gaussian. It takes one vibration along the line for all those in the cell, and so is narrower than they would give wherever soft and stiff ones both take part. A cross-section is for direct capture by many phonons alone, into one final structure, and is the coefficient over √(3kT/m), with the density-of-states mass. It leaves out capture through excited or hydrogen-like states, other vibrations, Auger capture and light, so a real one can be far larger. The carrier is taken to be in its band, though many oxides trap holes by themselves. A host's atom between the sites, with an empty site beside it, has sometimes just swung aside by about 1 Å, with its bonds whole. A small v is a vacancy.", "notes_with_values_in_HSE06_unless_they_name_another_method": ["Some of these results are doubtful; see the notes after them."], "band_gap_eV": {"HSE06": 1.14, "DD-r²SCAN": 1.15, "HISS": 1.42, "r²SCAN": 0.77}, "level_above_valence_band_eV": {"HSE06": 0.81, "DD-r²SCAN": 0.76, "HISS": 1.08, "r²SCAN": 0.47}, "distance_between_the_minima_u½Å": {"HSE06": 0.43, "DD-r²SCAN": 0.67, "HISS": 0.45, "r²SCAN": 0.38}, "longest_move_of_an_atom_Å": {"HSE06": 0.02, "DD-r²SCAN": 0.04, "HISS": 0.02, "r²SCAN": 0.01}, "states": [{"charge": 2, "net_spin_μB": 0, "structure_in_HSE06": "One Bi lies on a 4-fold site of Si, with 3 Si at 2.61 Å and 1 Bi at 2.87 Å. One Bi lies on a 4-fold site of Si, with 3 Si at 2.61 Å and 1 Bi at 2.87 Å. Those two atoms are 2.87 Å apart.", "relaxation_energy_eV": {"HSE06": 0.01, "DD-r²SCAN": 0.02, "HISS": 0.01, "r²SCAN": 0.01}, "phonon_energy_meV": {"HSE06": 25, "DD-r²SCAN": 19, "HISS": 24, "r²SCAN": 26}, "Huang_Rhys_factor": {"HSE06": 0.55, "DD-r²SCAN": 1.0, "HISS": 0.6, "r²SCAN": 0.44}}, {"charge": 1, "net_spin_μB": 1, "structure_in_HSE06": "One Bi lies on a 4-fold site of Si, with 3 Si at 2.61 Å and 1 Bi at 2.89 Å. One Bi lies on a 4-fold site of Si, with 3 Si at 2.61 Å and 1 Bi at 2.89 Å. Those two atoms are 2.89 Å apart.", "relaxation_energy_eV": {"HSE06": 0.01, "DD-r²SCAN": 0.02, "HISS": 0.01, "r²SCAN": 0.01}, "phonon_energy_meV": {"HSE06": 24, "DD-r²SCAN": 17, "HISS": 24, "r²SCAN": 25}, "Huang_Rhys_factor": {"HSE06": 0.53, "DD-r²SCAN": 0.87, "HISS": 0.58, "r²SCAN": 0.43}}], "electron_capture": {"reaction": "Bi_Si–Bi_Si(+2) + e⁻ → Bi_Si–Bi_Si(+1)", "centre": "attractive", "energy_released_eV": {"HSE06": 0.33, "DD-r²SCAN": 0.39, "HISS": 0.34, "r²SCAN": 0.3}, "barrier_rests_on_an_extended_curve_in": "HSE06, HISS and r²SCAN", "barrier_on_the_curves_eV": {"HSE06": "over 2.5", "DD-r²SCAN": "not found, as the level stops moving", "HISS": "over 2.5", "r²SCAN": "over 2.5"}, "Marcus's_barrier_eV": {"HSE06": 1.93, "DD-r²SCAN": 1.94, "HISS": 1.87, "r²SCAN": 1.94}, "emitted_light_eV": {"HSE06": 0.32, "DD-r²SCAN": 0.37, "HISS": 0.33, "r²SCAN": 0.29}, "its_width_at_0_K_eV": {"HSE06": 0.04, "DD-r²SCAN": 0.03, "HISS": 0.04, "r²SCAN": 0.04}, "absorbed_light_that_frees_the_carrier_eV": {"HSE06": 0.34, "DD-r²SCAN": 0.41, "HISS": 0.35, "r²SCAN": 0.32}, "doubts_on_the_cross_section": "In HSE06 the capture releases over three times its relaxation energy, where one vibration gives far too little, and other routes usually take over. An attractive centre often captures much faster through its hydrogen-like states.", "direct_multiphonon_cross_section_at_300_K_cm²": {"HSE06": 1.4e-23, "HISS": 1.2e-23, "r²SCAN": 1.2e-22}, "its_range_among_the_hybrids_in_decades": 0.1, "in_HSE06": {"coupling_eV_per_u½Å": 0.031, "coupling_taken_at": "Bi_Si–Bi_Si(+2)", "Sommerfeld_factor_at_300_K": 15.0, "coefficient_at_300_K_cm³_per_s": 3e-16, "cross_section_cm²": {"150 K": 2.4e-24, "450 K": 7e-23}, "its_activation_energy_near_300_K_eV": 0.08}}, "hole_capture": {"reaction": "Bi_Si–Bi_Si(+1) + h⁺ → Bi_Si–Bi_Si(+2)", "centre": "repulsive", "energy_released_eV": {"HSE06": 0.81, "DD-r²SCAN": 0.76, "HISS": 1.08, "r²SCAN": 0.47}, "barrier_on_the_curves_eV": {"HSE06": "over 2.5", "DD-r²SCAN": "over 2.5", "HISS": "over 2.5", "r²SCAN": "over 2.5"}, "Marcus's_barrier_eV": {"HSE06": "over 2.5", "DD-r²SCAN": "over 2.5", "HISS": "over 2.5", "r²SCAN": "over 2.5"}, "emitted_light_eV": {"HSE06": 0.79, "DD-r²SCAN": 0.74, "HISS": 1.06, "r²SCAN": 0.46}, "its_width_at_0_K_eV": {"HSE06": 0.04, "DD-r²SCAN": 0.05, "HISS": 0.04, "r²SCAN": 0.04}, "absorbed_light_that_frees_the_carrier_eV": {"HSE06": 0.82, "DD-r²SCAN": 0.78, "HISS": 1.09, "r²SCAN": 0.48}, "doubts_on_the_cross_section": "In HSE06 the capture releases over three times its relaxation energy, where one vibration gives far too little, and other routes usually take over. The coupling along the line is very weak, as it is where symmetry forbids it, so other vibrations, or a band just past the edge, may carry the capture. The coupling is that of one of several orbitals of nearly the same energy, so the carrier's own may differ.", "direct_multiphonon_cross_section_at_300_K_cm²": {"HSE06": "under 1e-24", "DD-r²SCAN": "under 1e-24", "HISS": "under 1e-24", "r²SCAN": "under 1e-24"}, "in_HSE06": {"coupling_eV_per_u½Å": 0.0002, "coupling_taken_at": "Bi_Si–Bi_Si(+2)", "Sommerfeld_factor_at_300_K": 0.042}}, "agreement_between_methods": {"the_level_lies": {"in the gap's upper half": "HSE06, DD-r²SCAN, HISS and r²SCAN"}, "the_lower_barrier_on_the_curves_is": {"neither, within 0.05 eV or both too high": "HSE06, HISS and r²SCAN"}, "the_electron's_capture_is": {"inverted": "HSE06, DD-r²SCAN, HISS and r²SCAN"}, "the_hole's_capture_is": {"inverted": "HSE06, DD-r²SCAN, HISS and r²SCAN"}, "range_of_λ_among_the_hybrids_as_percent_of_its_mean": 30}, "atoms_in_HSE06": {"orbital_that_takes_the_carrier": "By Löwdin's projections at x = 0.5 and one k-point, which can make like atoms differ, it has 10% on Bi1 (mostly p) and 10% on Bi2 (mostly p), and 23% on the half of the atoms that is furthest from the defect.", "bonds_and_near_distances_that_change_most_Å_from_+2_to_+1": ["Bi1–Bi2 2.868 → 2.895", "Si8–Si5 2.340 → 2.330", "Si11–Si6 2.340 → 2.330", "Si3–Si10 2.340 → 2.330", "Si7–Si1 2.340 → 2.330", "Si4–Si9 2.340 → 2.330"], "columns": "atom | place at x = 0, in Å from the defect's middle | move to x = 1, in Å | moments at x = 0 and 1, in μB", "nearest_atoms": ["Bi1 | -0.83 0.83 0.83 | -0.01 0.01 0.01 | 0.00 0.05", "Bi2 | 0.83 -0.83 -0.83 | 0.01 -0.01 -0.01 | 0.00 0.05", "Si1 | 2.23 0.86 -2.23 | 0.01 0.00 -0.01 | 0.00 0.03", "Si2 | -0.86 -2.23 -2.23 | 0.00 -0.01 -0.01 | 0.00 0.03", "Si3 | 0.86 2.23 2.23 | 0.00 0.01 0.01 | 0.00 0.03", "Si4 | 2.23 -2.23 0.86 | 0.01 -0.01 0.00 | 0.00 0.03", "Si5 | -2.23 -0.86 2.23 | -0.01 0.00 0.01 | 0.00 0.03", "Si6 | -2.23 2.23 -0.86 | -0.01 0.01 0.00 | 0.00 0.03", "Si7 | 3.47 -0.69 -3.47 | 0.00 0.00 0.00 | 0.00 0.01", "Si8 | -3.47 0.69 3.47 | 0.00 0.00 0.00 | 0.00 0.01", "Si9 | 3.47 -3.47 -0.69 | 0.00 0.00 0.00 | 0.00 0.01", "Si10 | -0.69 3.47 3.47 | 0.00 0.00 0.00 | 0.00 0.01", "Si11 | -3.47 3.47 0.69 | 0.00 0.00 0.00 | 0.00 0.01"]}, "curves_in_HSE06": {"columns": "x | Q in u½Å | the cell's energy in eV above its own minimum, of Bi_Si–Bi_Si(+2) | of Bi_Si–Bi_Si(+1). Brackets mark a point that the curve leaves out, as one charge's electrons are changing their state there or before it, and a dash one that wasn't obtained.", "points": ["-13.24 | -5.72 | 2.617 | –", "-9.87 | -4.26 | 1.412 | –", "-6.57 | -2.84 | 0.609 | (0.737)", "-3.23 | -1.39 | 0.143 | 0.231", "0.00 | 0.00 | 0.000 | 0.013", "0.50 | 0.22 | 0.003 | 0.003", "1.00 | 0.43 | 0.013 | 0.000", "4.31 | 1.86 | 0.245 | 0.138", "7.92 | 3.42 | 0.812 | 0.586", "11.79 | 5.09 | 1.774 | 1.408", "15.69 | 6.78 | 3.100 | 2.598"]}, "host_crystal": {"primitive_cell_Å": ["0.0000 2.7221 -2.7221", "-2.7221 -2.7221 0.0000", "0.0000 2.7221 2.7221"], "supercell_matrix": [[-3, -6, -3], [-3, 0, 3], [-3, 0, -3]], "nearest_image_Å": 16.3, "means_over_directions_in_HSE06": {"optical_permittivity": 11.22, "static_permittivity": 11.2}, "masses_of_one_band_and_valley_in_HSE06": {"electron": {"density_of_states": 0.32, "harmonic_mean": 0.26}, "hole": {"density_of_states": 0.57, "harmonic_mean": 0.22}}}, "notes_on_the_results": {"notes_with_values_in_HSE06_unless_they_name_another_method": ["Bi_Si–Bi_Si(+1) is never the lowest charge (a negative U), by at least 0.00 eV: +2 and 0 are equal at 0.81 eV from the valence band's edge.", "In the search for starts this pair at +2 and +1 lay above its separated parts at every Fermi level, so there it isn't bound, and would last only while they can't move.", "In HSE06 and r²SCAN the carrier's orbital reaches across much of the cell, so its values may depend on the cell's size.", "In DD-r²SCAN the level stops moving along the line before it reaches the conduction band. An excited state, which an extended curve may follow, or other motions could still take it there, so this doesn't show that electrons are captured slowly."]}, "run_times": ["HSE06 relaxation and search for lower electronic states in our DFT code, 3 runs (216 atoms): 26 to 35 s each on one H100.", "HSE06 in our DFT code: both charges' relaxations, the points of both curves, and the searches for lower electronic states (216 atoms): 237 s on one H100.", "HSE06 relaxation of the perfect supercell, and band edges in the primitive cell, in our DFT code (216 atoms): 23 s on one H200.", "HSE06 electron–phonon couplings with the band edges in our DFT code (216 atoms): 242 s on one H100.", "DD-r²SCAN in our DFT code: both charges' relaxations, the points of both curves, and the searches for lower electronic states (216 atoms): 411 s on one H100.", "DD-r²SCAN relaxation of the perfect supercell, and band edges in the primitive cell, in our DFT code (216 atoms): 18 s on one H200.", "HISS in our DFT code: both charges' relaxations, the points of both curves, and the searches for lower electronic states (216 atoms): 261 s on one H100.", "HISS relaxation of the perfect supercell, and band edges in the primitive cell, in our DFT code (216 atoms): 29 s on one H100.", "r²SCAN in our DFT code: both charges' relaxations, the points of both curves, and the searches for lower electronic states (216 atoms): 2,025 s on 32 vCPUs (AMD EPYC 9755).", "r²SCAN relaxation of the perfect supercell, and band edges in the primitive cell, in our DFT code (216 atoms): 31 s on 32 vCPUs (AMD EPYC)."]}